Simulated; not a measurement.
{"formula": "BaCr(BO3)2", "space_group": "P-1", "property": "band gap and magnetic moments under pressure", "method": {"name": "r²SCAN+U (U = 1 eV on Cr), from cells of slightly less and more volume with the shape and atoms relaxed, at 0 K", "program": "dft", "known_error": "In our tests of r²SCAN on nine mostly stiff crystals without moments, the gap's dE/d ln V was on average 1.0 eV from the measured one and its dE/dP 7 meV per GPa, though a soft crystal's error per GPa can be many times that, and those tests say nothing of a magnet's slopes."}, "notes": ["The remaining notes are on the crystal's structure and ground state.", "r²SCAN+U can choose the wrong magnetic order, or give one to a crystal that really has none.", "With a U, an order of the d orbitals can distort a crystal far more than it really does."], "caution": "Some of these results are doubtful; see the notes after them.", "structure": {"cell": {"a": 4.914, "b": 4.944, "c": 6.217, "alpha": 66.61, "beta": 89.29, "gamma": 60.91}, "sites": [["Ba", "1a", 0, 0, 0], ["Cr", "1f", 0.5, 0, 0.5], ["B", "2i", 0.2275, 0.5378, 0.6877], ["O", "2i", 0.0808, 0.3683, 0.2993], ["O", "2i", 0.3347, 0.7461, 0.6969], ["O", "2i", 0.4476, 0.2169, 0.7109]], "relaxed_in": "r²SCAN+U (U = 1 eV on Cr)", "starting_structure": "a calculated one from the Alexandria database"}, "values": {"gap_slope_with_pressure_meV_per_GPa": -13.5, "gap_slope_with_log_volume_eV": 1.16, "least_direct_gap_slope_with_log_volume_eV": 0.27, "log_moment_slope_with_log_volume": 0.58, "hydrostatic_bulk_modulus_GPa": 85.6}, "ground_state": {"method": "r²SCAN+U", "program": "dft", "energy_above_hull_meV_per_atom": 86, "band_gap_eV": 0.14, "magnetic_order": "ferromagnetic", "kind_of_order_is_decided_in_this_method": false}, "notes_on_the_results": {"notes": ["With 1% less and more volume (steps of 0.01 in ln V), and the shape and atoms relaxed, in the same magnetic order, the pressure changes by +0.87 and −0.85 GPa, which is a bulk modulus of 85.6 GPa. Each 1% of volume changes a by −0.02%, b by 0.05% and c by 0.70%, and the angles too.", "The r²SCAN+U gap changes by −11 meV when squeezed and by +12 meV when stretched, so dE/d ln V is 1.16 eV and dE/dP is −13.5 meV per GPa.", "The least direct gap changes by −3 meV when squeezed and by +3 meV when stretched, so its dE/d ln V is 0.27 eV and its dE/dP is −3.2 meV per GPa.", "The integral of the spin density's size, which is 0.25 μB per atom, changes by −0.57% when squeezed and by +0.59% when stretched, so d ln m/d ln V is 0.58. The net moment doesn't change.", "A slope of under 1 eV in the volume is within the method's error, so even its sign is unsure.", "The remaining notes are on the crystal's structure and ground state.", "The crystal's relaxation began in space group R-3 with 10 atoms in the primitive cell, and didn't keep that symmetry.", "The magnetic order is undecided, since the lowest states are too close to rank with confidence.", "The gap depends on the order: in r²SCAN+U and on the same k-points, another state, with opposed spins and no net moment, has a gap that is 0.11 eV wider.", "In our tests on oxides of tetravalent or pentavalent Cr, so narrow a gap in r²SCAN with a U was typically a quarter of HSE06's. So it may be several times too narrow, though the only one that we could set against measurement was too wide."]}, "run_times": {"this_property": ["r²SCAN+U relaxation in a fixed cell, 9 runs (10 atoms, 360 k-points, spin-polarised): from 12 s (1 step) to 83 s (6 steps) on 16 vCPUs, summing to 7.4 min.", "r²SCAN+U single point with band energies, 3 runs (10 atoms, 360 k-points, bands at 604 k-points, spin-polarised): 16 to 34 s each on 16 vCPUs, summing to 70 s.", "Together these used 2.3 vCPU-hours."]}}